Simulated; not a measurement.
{"formula": "Y2W2O7", "space_group": "C2/m", "property": "band gap", "method": {"name": "HSE06, without phonons or spin–orbit coupling", "program": "dft", "known_error": "In our one test on a magnet of a 4d or 5d metal HSE06's gap was about 2 eV wider than the measured one, and in 44 magnetic insulators of 3d metals it missed by 0.7 eV on average."}, "notes": ["Those differ slightly, which adds to the error of any difference between the runs, and can by itself fail a check.", "Whether the gap is direct is judged in the zone of the magnetic cell, which is twice as large as the crystal's primitive cell and folds its bands.", "Spin–orbit coupling, which is left out, may change this gap.", "An atomic sphere holds only a third to three quarters of a 4d or 5d ion's spin.", "The remaining notes are on the crystal's structure and ground state.", "The gap in r²SCAN+U may be too narrow, but a U on Mo or W can also open a gap in a crystal that is really a metal.", "The magnetic orders were compared without spin–orbit coupling, which is strong on W, and can change which is lowest.", "r²SCAN+U can choose the wrong magnetic order, or give one to a crystal that really has none."], "caution": "Some of these results are doubtful; see the notes after them.", "structure": {"cell": {"a": 12.416, "b": 7.274, "c": 7.307, "beta": 123.97}, "sites": [["Y", "2a", 0, 0, 0], ["Y", "2c", 0, 0, 0.5], ["Y", "4e", 0.25, 0.25, 0], ["W", "2b", 0, 0.5, 0], ["W", "2d", 0, 0.5, 0.5], ["W", "4f", 0.25, 0.25, 0.5], ["O", "4i", 0.1243, 0, 0.8749], ["O", "4i", 0.1628, 0, 0.3929], ["O", "4i", 0.4094, 0, 0.1522], ["O", "8j", 0.1199, 0.2929, 0.1621], ["O", "8j", 0.1309, 0.2753, 0.6039]], "relaxed_in": "r²SCAN+U (U = 3 eV on W)", "starting_structure": "a calculated one from the Alexandria database"}, "values": {"band_gap_eV": 0.98, "gap_type": "indirect", "least_direct_gap_eV": 1.16, "band_gap_with_spin_orbit_eV": null, "sizes_of_the_largest_moments_within_atomic_spheres_μB": {"W": 1.38}}, "ground_state": {"method": "r²SCAN+U", "program": "dft", "energy_above_hull_meV_per_atom": 52, "band_gap_eV": 1.42, "band_gap_with_spin_orbit_eV": 1.31, "magnetic_order": "antiferromagnetic", "kind_of_order_is_decided_in_this_method": false}, "notes_on_the_results": {"notes": ["HSE06 can hold up moments and open a false gap in a compound of a 4d or 5d metal that is really a metal, as many ruthenates and molybdates are.", "HSE06 with spin–orbit coupling isn't set up here for magnets. The change that the coupling makes in r²SCAN+U would leave a gap of 0.87 eV, but what it does to this partly filled shell there needn't hold in HSE06.", "The remaining notes are on the crystal's structure and ground state.", "One compound that might be among its lowest competing phases, W₈O₂₁ (from the Materials Project, space group Pbam, with 116 atoms in its primitive cell), went uncalculated, so the energy above the hull may be too low.", "Another structure of this formula, one from the Materials Project in space group I4_1/a, lies 5 meV per atom below the crystal.", "The lowest calculated mixture of competing phases rests on the fitted energy of W, with which that metal's compounds are usually off by 0.1 eV for each of its atoms, and seldom by over 0.3. Alloys and other metal-rich compounds of W are left out in r²SCAN+U, and one of them might lower the mixture.", "The magnetic order is undecided, since the lowest states are too close to rank with confidence.", "In its magnetic order, a distortion shifts atoms by up to 0.05 Å, which is averaged out in the structure that is given.", "The ground state's band edges weren't searched for again with spin–orbit coupling, so its gap with that may be too wide."]}, "run_times": {"this_property": ["HSE06 single point with band energies (44 atoms, 15 k-points, bands at 5 k-points, spin-polarised): 2.3 min on 32 vCPUs (AMD EPYC).", "PBEsol+U single point, 2 runs (44 atoms, 4 k-points, spin-polarised): 17 to 34 s each on 4 vCPUs (Intel Xeon 6975P-C).", "PBEsol+U search for the lowest filling of the orbitals (44 atoms, 4 k-points, spin-polarised, light settings): 4.2 min on 4 vCPUs (Intel Xeon 6975P-C).", "HSE06 single point with band energies (44 atoms, 15 k-points, bands at 5 k-points, spin-polarised): 14 min on 32 vCPUs (Intel Xeon).", "Together these used 8.9 vCPU-hours."]}}